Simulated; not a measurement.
{"material": "MgSe₀.₆₂₅Te₀.₃₇₅/AlSb on InAs(110)", "family": "junctions between semiconductors of different families", "design": {"substrate": "InAs", "face": "110", "first": "MgSe0.625Te0.375", "second": "AlSb"}, "junction": "MgSe₀.₆₂₅Te₀.₃₇₅/AlSb on InAs(110)", "substrate": "InAs", "face": "110", "method": "VASP. Each layer is strained to the substrate's lattice and relaxed in r²SCAN+rVV10. Its band edges are HSE06's, plus the shift that spin–orbit coupling gives the valence edge in r²SCAN. A superlattice of the two, relaxed in r²SCAN, lines them up. An alloy's conduction edge is the centre of its lowest unfolded valley. Its valence edge comes from the centre of its cell's three top levels, split again by the standard three-band formula, with its parents' calculated splitting under this strain and the cell's own strength of spin–orbit coupling.", "check_against_measurements": {"summary": "Against 14 measured junctions between families, the barrier for holes missed by 0.38 eV on average and by up to 0.75. Ten have germanium or its tin alloy as one side, six of them from one laboratory, and all ten steps came out too large in size. Only two join a III–V to a II–VI, and both came out about 0.2 eV too small. The other two, with silicon and copper chloride, came out 0.6 eV too small, and silicon-rich layers were left out of these rules after that was seen. Ten were measured on (001), where the offset depends on the interface's make-up, and all were calculated on (110). Barriers for electrons missed by 0.34 on average, their changes were no better than predicting none, and the gaps weren't scored.", "properties": {"barrier for holes": {"bar": "missed, with values 0.38 eV off on average against a bar of 0.34, though its error in a change is 0.17 where predicting no change has 0.49", "least_change_taken_as_resolved": "0.65 eV"}}, "failed": {"barrier for electrons": "an error in a change of 0.34 eV, against a bar of 0.17 and 0.33 for predicting no change"}}, "limits": "The atoms are at rest and the interfaces abrupt. Each layer is taken as coherent and uniform, whether or not it could be grown so. This method's gaps are mostly too small, by up to about 0.3 eV in cubic III–V compounds, 0.5 in cubic II–VI ones and 0.9 in ZnO, so it can close a narrow gap that is really open. Real interfaces between families mix and dope each other, which is left out. Against the centre of the top levels in cells of 256 atoms, in r²SCAN without spin–orbit coupling, an alloy's valence edge was mostly within 0.04 eV, but up to 0.12 too low in alloys of very unlike anions, whose highest, partly localised level lay up to 0.18 above it. The small cell also mixes the valleys, so the conduction edge can lie 0.3 eV above the cell's lowest level, and is then uncertain by about 0.1.", "definition": "A barrier is the step in energy that a carrier meets in passing from the first layer into the second, as the mean of the superlattice's two interfaces. For electrons it is the second layer's conduction edge less the first's, and for holes the first layer's valence edge less the second's.", "barriers_eV": {"HSE06": {"electrons": 0.194, "holes": -1.668}, "HSE06 with spin–orbit coupling": {"electrons": 0.194, "holes": -1.694}}, "alignment_as_calculated": "of type II, with electrons in the first layer and holes in the second, whose edges lie 1.17 eV apart, though its smaller barrier is near enough to zero for the method's error to change the type", "first_layer": {"material": "MgSe0.625Te0.375", "cell": "one special quasirandom structure of 32 atoms", "unstrained_a_by_Vegards_law_A": 6.128, "mean_strain_in_plane_percent": -0.69, "strain_along_growth_axis_percent": 0.45, "mean_tensile_stress_in_plane_GPa": -0.5, "mean_bond_lengths_A": {"Mg–Se": 2.584, "Mg–Te": 2.756}, "band_gap_eV": {"HSE06": 3.024, "HSE06 with spin–orbit coupling": 2.862}, "HSE06_valleys_above_conduction_edge_eV": {"Γ": [0.0], "X": [0.55, 0.55, 0.53], "Δ": [0.72, 0.72, 0.7], "L": [1.34, 1.34, 1.28, 1.29]}, "splitting_of_top_two_valence_bands_from_its_parents_under_this_strain_eV": 0.046, "small_cells_own_highest_level_above_the_valence_edge_eV": 0.074, "structure_before_relaxing": {"cell_A": [[8.607, 0.0, 0.0], [0.0, 12.172, 0.0], [0.0, 0.0, 8.702]], "symbols": ["Mg", "Se", "Mg", "Se", "Mg", "Se", "Mg", "Se", "Mg", "Se", "Mg", "Se", "Mg", "Se", "Mg", "Te", "Mg", "Se", "Mg", "Se", "Mg", "Se", "Mg", "Te", "Mg", "Te", "Mg", "Te", "Mg", "Te", "Mg", "Te"], "positions_A": [[0.0, 0.0, 1.088], [0.0, 1.522, 3.263], [2.152, 3.043, 3.263], [2.152, 4.564, 1.088], [0.0, 0.0, 5.439], [0.0, 1.522, 7.614], [2.152, 3.043, 7.614], [2.152, 4.564, 5.439], [0.0, 6.086, 1.088], [0.0, 7.608, 3.263], [2.152, 9.129, 3.263], [2.152, 10.65, 1.088], [0.0, 6.086, 5.439], [0.0, 7.608, 7.614], [2.152, 9.129, 7.614], [2.152, 10.65, 5.439], [4.303, 0.0, 1.088], [4.303, 1.522, 3.263], [6.455, 3.043, 3.263], [6.455, 4.564, 1.088], [4.303, 0.0, 5.439], [4.303, 1.522, 7.614], [6.455, 3.043, 7.614], [6.455, 4.564, 5.439], [4.303, 6.086, 1.088], [4.303, 7.608, 3.263], [6.455, 9.129, 3.263], [6.455, 10.65, 1.088], [4.303, 6.086, 5.439], [4.303, 7.608, 7.614], [6.455, 9.129, 7.614], [6.455, 10.65, 5.439]]}, "structure_after_relaxing": {"cell_A": [[8.607, 0.0, 0.0], [0.0, 12.172, 0.0], [0.0, 0.0, 8.705]], "symbols": ["Mg", "Se", "Mg", "Se", "Mg", "Se", "Mg", "Se", "Mg", "Se", "Mg", "Se", "Mg", "Se", "Mg", "Te", "Mg", "Se", "Mg", "Se", "Mg", "Se", "Mg", "Te", "Mg", "Te", "Mg", "Te", "Mg", "Te", "Mg", "Te"], "positions_A": [[0.121, 0.125, 1.088], [0.044, 1.581, 3.214], [2.129, 3.079, 3.255], [2.099, 4.489, 1.089], [0.016, 0.283, 5.44], [0.042, 1.579, 7.666], [2.127, 3.077, 7.631], [2.088, 4.467, 5.443], [0.013, 6.032, 1.088], [0.041, 7.52, 3.227], [2.032, 9.159, 3.15], [2.123, 10.705, 1.088], [0.126, 6.15, 5.44], [0.041, 7.52, 7.654], [2.032, 9.159, 7.731], [2.131, 10.709, 5.44], [4.166, 0.111, 1.088], [4.261, 1.602, 3.22], [6.477, 2.953, 3.137], [6.516, 4.495, 1.088], [4.295, 0.241, 5.44], [4.26, 1.602, 7.661], [6.477, 2.953, 7.743], [6.518, 4.476, 5.44], [4.304, 5.809, 1.088], [4.264, 7.534, 3.226], [6.573, 9.041, 3.263], [6.466, 10.727, 1.088], [4.182, 5.923, 5.441], [4.264, 7.534, 7.654], [6.573, 9.041, 7.617], [6.482, 10.731, 5.44]]}}, "second_layer": {"material": "AlSb", "cell": "four atoms", "unstrained_a_by_Vegards_law_A": 6.165, "mean_strain_in_plane_percent": -1.28, "strain_along_growth_axis_percent": 0.83, "mean_tensile_stress_in_plane_GPa": -1.6, "mean_bond_lengths_A": {"Al–Sb": 2.654}, "band_gap_eV": {"HSE06": 1.551, "HSE06 with spin–orbit coupling": 1.362}, "HSE06_valleys_above_conduction_edge_eV": {"X": [0.13, 0.13, 0.0], "Δ": [0.12, 0.12, 0.01], "L": [0.44, 0.44, 0.24, 0.24], "Γ": [0.73]}, "r2SCAN_splitting_of_top_two_valence_bands_eV": 0.107, "structure_before_relaxing": {"cell_A": [[4.303, 0.0, 0.0], [0.0, 6.086, 0.0], [0.0, 0.0, 4.393]], "symbols": ["Al", "Sb", "Al", "Sb"], "positions_A": [[0.0, 0.0, 1.098], [0.0, 1.522, 3.295], [2.152, 3.043, 3.295], [2.152, 4.564, 1.098]]}, "structure_after_relaxing": {"cell_A": [[4.303, 0.0, 0.0], [0.0, 6.086, 0.0], [0.0, 0.0, 4.396]], "symbols": ["Al", "Sb", "Al", "Sb"], "positions_A": [[-0.0, 0.01, 1.099], [0.0, 1.511, 3.297], [2.152, 3.053, 3.297], [2.152, 4.554, 1.099]]}}, "superlattice_before_relaxing": {"cell_A": [[8.607, 0.0, 0.0], [0.0, 12.172, 0.0], [0.0, 0.0, 34.992]], "symbols": ["Mg", "Se", "Mg", "Se", "Mg", "Se", "Mg", "Se", "Mg", "Se", "Mg", "Se", "Mg", "Se", "Mg", "Te", "Mg", "Se", "Mg", "Se", "Mg", "Se", "Mg", "Te", "Mg", "Te", "Mg", "Te", "Mg", "Te", "Mg", "Te", "Mg", "Se", "Mg", "Se", "Mg", "Se", "Mg", "Se", "Mg", "Se", "Mg", "Se", "Mg", "Se", "Mg", "Te", "Mg", "Se", "Mg", "Se", "Mg", "Se", "Mg", "Te", "Mg", "Te", "Mg", "Te", "Mg", "Te", "Mg", "Te", "Al", "Sb", "Al", "Sb", "Al", "Sb", "Al", "Sb", "Al", "Sb", "Al", "Sb", "Al", "Sb", "Al", "Sb", "Al", "Sb", "Al", "Sb", "Al", "Sb", "Al", "Sb", "Al", "Sb", "Al", "Sb", "Al", "Sb", "Al", "Sb", "Al", "Sb", "Al", "Sb", "Al", "Sb", "Al", "Sb", "Al", "Sb", "Al", "Sb", "Al", "Sb", "Al", "Sb", "Al", "Sb", "Al", "Sb", "Al", "Sb", "Al", "Sb", "Al", "Sb", "Al", "Sb", "Al", "Sb", "Al", "Sb"], "positions_A": [[0.121, 0.125, 1.088], [0.044, 1.581, 3.214], [2.129, 3.079, 3.255], [2.099, 4.489, 1.089], [0.016, 0.283, 5.44], [0.042, 1.579, 7.666], [2.127, 3.077, 7.631], [2.088, 4.467, 5.443], [0.013, 6.032, 1.088], [0.041, 7.52, 3.227], [2.032, 9.159, 3.15], [2.123, 10.705, 1.088], [0.126, 6.15, 5.44], [0.041, 7.52, 7.654], [2.032, 9.159, 7.731], [2.131, 10.709, 5.44], [4.166, 0.111, 1.088], [4.261, 1.602, 3.22], [6.477, 2.953, 3.137], [6.516, 4.495, 1.088], [4.295, 0.241, 5.44], [4.26, 1.602, 7.661], [6.477, 2.953, 7.743], [6.518, 4.476, 5.44], [4.304, 5.809, 1.088], [4.264, 7.534, 3.226], [6.573, 9.041, 3.263], [6.466, 10.727, 1.088], [4.182, 5.923, 5.441], [4.264, 7.534, 7.654], [6.573, 9.041, 7.617], [6.482, 10.731, 5.44], [0.121, 0.125, 9.793], [0.044, 1.581, 11.919], [2.129, 3.079, 11.96], [2.099, 4.489, 9.794], [0.016, 0.283, 14.145], [0.042, 1.579, 16.371], [2.127, 3.077, 16.335], [2.088, 4.467, 14.148], [0.013, 6.032, 9.793], [0.041, 7.52, 11.932], [2.032, 9.159, 11.855], [2.123, 10.705, 9.793], [0.126, 6.15, 14.145], [0.041, 7.52, 16.359], [2.032, 9.159, 16.436], [2.131, 10.709, 14.145], [4.166, 0.111, 9.793], [4.261, 1.602, 11.925], [6.477, 2.953, 11.842], [6.516, 4.495, 9.793], [4.295, 0.241, 14.145], [4.26, 1.602, 16.366], [6.477, 2.953, 16.448], [6.518, 4.476, 14.145], [4.304, 5.809, 9.793], [4.264, 7.534, 11.931], [6.573, 9.041, 11.968], [6.466, 10.727, 9.793], [4.182, 5.923, 14.146], [4.264, 7.534, 16.359], [6.573, 9.041, 16.322], [6.482, 10.731, 14.145], [8.607, 0.01, 18.509], [8.607, 1.511, 20.707], [2.152, 3.053, 20.707], [2.152, 4.554, 18.509], [8.607, 0.01, 22.904], [8.607, 1.511, 25.102], [2.152, 3.053, 25.102], [2.152, 4.554, 22.904], [8.607, 0.01, 27.3], [8.607, 1.511, 29.498], [2.152, 3.053, 29.498], [2.152, 4.554, 27.3], [8.607, 0.01, 31.696], [8.607, 1.511, 33.893], [2.152, 3.053, 33.893], [2.152, 4.554, 31.696], [8.607, 6.096, 18.509], [8.607, 7.597, 20.707], [2.152, 9.139, 20.707], [2.152, 10.64, 18.509], [8.607, 6.096, 22.904], [8.607, 7.597, 25.102], [2.152, 9.139, 25.102], [2.152, 10.64, 22.904], [8.607, 6.096, 27.3], [8.607, 7.597, 29.498], [2.152, 9.139, 29.498], [2.152, 10.64, 27.3], [8.607, 6.096, 31.696], [8.607, 7.597, 33.893], [2.152, 9.139, 33.893], [2.152, 10.64, 31.696], [4.303, 0.01, 18.509], [4.303, 1.511, 20.707], [6.455, 3.053, 20.707], [6.455, 4.554, 18.509], [4.303, 0.01, 22.904], [4.303, 1.511, 25.102], [6.455, 3.053, 25.102], [6.455, 4.554, 22.904], [4.303, 0.01, 27.3], [4.303, 1.511, 29.498], [6.455, 3.053, 29.498], [6.455, 4.554, 27.3], [4.303, 0.01, 31.696], [4.303, 1.511, 33.893], [6.455, 3.053, 33.893], [6.455, 4.554, 31.696], [4.303, 6.096, 18.509], [4.303, 7.597, 20.707], [6.455, 9.139, 20.707], [6.455, 10.64, 18.509], [4.303, 6.096, 22.904], [4.303, 7.597, 25.102], [6.455, 9.139, 25.102], [6.455, 10.64, 22.904], [4.303, 6.096, 27.3], [4.303, 7.597, 29.498], [6.455, 9.139, 29.498], [6.455, 10.64, 27.3], [4.303, 6.096, 31.696], [4.303, 7.597, 33.893], [6.455, 9.139, 33.893], [6.455, 10.64, 31.696]]}, "superlattice_after_relaxing": {"cell_A": [[8.607, 0.0, 0.0], [0.0, 12.172, 0.0], [0.0, 0.0, 34.992]], "symbols": ["Mg", "Se", "Mg", "Se", "Mg", "Se", "Mg", "Se", "Mg", "Se", "Mg", "Se", "Mg", "Se", "Mg", "Te", "Mg", "Se", "Mg", "Se", "Mg", "Se", "Mg", "Te", "Mg", "Te", "Mg", "Te", "Mg", "Te", "Mg", "Te", "Mg", "Se", "Mg", "Se", "Mg", "Se", "Mg", "Se", "Mg", "Se", "Mg", "Se", "Mg", "Se", "Mg", "Te", "Mg", "Se", "Mg", "Se", "Mg", "Se", "Mg", "Te", "Mg", "Te", "Mg", "Te", "Mg", "Te", "Mg", "Te", "Al", "Sb", "Al", "Sb", "Al", "Sb", "Al", "Sb", "Al", "Sb", "Al", "Sb", "Al", "Sb", "Al", "Sb", "Al", "Sb", "Al", "Sb", "Al", "Sb", "Al", "Sb", "Al", "Sb", "Al", "Sb", "Al", "Sb", "Al", "Sb", "Al", "Sb", "Al", "Sb", "Al", "Sb", "Al", "Sb", "Al", "Sb", "Al", "Sb", "Al", "Sb", "Al", "Sb", "Al", "Sb", "Al", "Sb", "Al", "Sb", "Al", "Sb", "Al", "Sb", "Al", "Sb", "Al", "Sb", "Al", "Sb"], "positions_A": [[0.125, -0.026, 1.131], [0.045, 1.444, 3.241], [2.143, 2.931, 3.225], [2.124, 4.403, 1.056], [0.009, 0.115, 5.449], [0.041, 1.42, 7.667], [2.136, 2.911, 7.617], [2.094, 4.297, 5.43], [0.003, 5.927, 1.125], [0.049, 7.341, 3.302], [2.037, 8.957, 3.103], [2.14, 10.528, 1.042], [0.127, 5.962, 5.487], [0.045, 7.361, 7.669], [2.036, 9.004, 7.692], [2.125, 10.541, 5.384], [4.175, -0.041, 1.181], [4.257, 1.451, 3.286], [6.459, 2.785, 3.071], [6.481, 4.403, 1.031], [4.29, 0.072, 5.475], [4.262, 1.43, 7.678], [6.468, 2.789, 7.711], [6.514, 4.3, 5.395], [4.301, 5.816, 0.934], [4.262, 7.347, 3.219], [6.574, 8.826, 3.255], [6.464, 10.559, 1.099], [4.183, 5.753, 5.441], [4.267, 7.376, 7.647], [6.578, 8.878, 7.589], [6.478, 10.562, 5.402], [0.118, -0.038, 9.792], [0.042, 1.423, 11.916], [2.137, 2.915, 11.921], [2.105, 4.334, 9.771], [0.002, 0.109, 14.139], [0.023, 1.425, 16.398], [2.145, 2.932, 16.323], [2.094, 4.287, 14.111], [0.007, 5.858, 9.794], [0.048, 7.34, 11.934], [2.034, 8.984, 11.788], [2.123, 10.545, 9.748], [0.118, 5.948, 14.139], [0.018, 7.414, 16.324], [2.022, 9.046, 16.372], [2.119, 10.555, 14.056], [4.18, -0.076, 9.792], [4.26, 1.429, 11.909], [6.467, 2.78, 11.798], [6.506, 4.333, 9.76], [4.298, 0.049, 14.112], [4.276, 1.418, 16.348], [6.455, 2.831, 16.454], [6.511, 4.287, 14.105], [4.305, 5.666, 9.799], [4.263, 7.358, 11.968], [6.579, 8.854, 11.952], [6.477, 10.545, 9.779], [4.186, 5.74, 14.19], [4.293, 7.47, 16.35], [6.59, 9.016, 16.391], [6.484, 10.563, 14.111], [8.616, 0.141, 18.527], [8.605, 1.681, 20.702], [2.145, 3.225, 20.735], [2.14, 4.642, 18.504], [8.607, 0.173, 22.899], [8.608, 1.686, 25.094], [2.151, 3.231, 25.122], [2.153, 4.733, 22.923], [8.607, 0.188, 27.294], [8.604, 1.677, 29.498], [2.151, 3.215, 29.534], [2.15, 4.719, 27.331], [8.61, 0.188, 31.699], [8.616, 1.633, 33.914], [2.142, 3.165, 33.891], [2.154, 4.729, 31.731], [8.614, 6.187, 18.5], [8.605, 7.782, 20.649], [2.149, 9.335, 20.73], [2.141, 10.78, 18.512], [8.607, 6.276, 22.869], [8.609, 7.764, 25.088], [2.151, 9.311, 25.139], [2.154, 10.808, 22.94], [8.608, 6.267, 27.297], [8.605, 7.77, 29.499], [2.151, 9.313, 29.538], [2.15, 10.816, 27.335], [8.613, 6.277, 31.704], [8.62, 7.682, 33.952], [2.145, 9.24, 33.904], [2.154, 10.811, 31.751], [4.294, 0.123, 18.476], [4.306, 1.684, 20.656], [6.463, 3.234, 20.758], [6.47, 4.653, 18.534], [4.303, 0.185, 22.874], [4.302, 1.685, 25.086], [6.456, 3.227, 25.138], [6.454, 4.734, 22.947], [4.303, 0.187, 27.293], [4.305, 1.675, 29.505], [6.455, 3.224, 29.548], [6.457, 4.721, 27.341], [4.3, 0.201, 31.724], [4.292, 1.64, 33.956], [6.463, 3.145, 33.894], [6.452, 4.735, 31.749], [4.299, 6.13, 18.642], [4.306, 7.789, 20.715], [6.458, 9.346, 20.717], [6.466, 10.793, 18.497], [4.303, 6.28, 22.909], [4.302, 7.768, 25.111], [6.456, 9.306, 25.124], [6.453, 10.809, 22.932], [4.302, 6.259, 27.297], [4.304, 7.774, 29.476], [6.455, 9.319, 29.509], [6.456, 10.818, 27.311], [4.296, 6.285, 31.668], [4.288, 7.696, 33.896], [6.459, 9.181, 33.807], [6.452, 10.816, 31.714]]}, "run_times": ["r²SCAN+rVV10 relaxation of a strained layer in VASP, 2 runs (4 to 32 atoms): 101 to 3,260 s each on 16 vCPUs (AMD EPYC).", "r²SCAN and HSE06 levels of a strained layer in VASP, 2 runs (4 to 32 atoms): 68 to 1,457 s each on 16 vCPUs (AMD EPYC, Intel Xeon).", "r²SCAN levels of a strained layer, without and with spin–orbit coupling, in VASP, 2 runs (4 to 32 atoms): 26 to 437 s each on 16 vCPUs (AMD EPYC).", "r²SCAN relaxation of the superlattice in VASP (128 atoms): 2,062 s on 60 vCPUs (AMD EPYC)."]}